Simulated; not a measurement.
{"formula": "InGa3As4", "space_group": "P-43m", "property": "band gap's change with temperature", "method": {"name": "the non-adiabatic theory of Allen, Heine and Cardona, with r²SCAN's electrons and harmonic phonons from displaced atoms in a supercell, and a learned potential's thermal expansion", "program": "VASP 6.6.1, with our DFT code for the Born charges, the electronic permittivity and the expansion's effect on the gap; UPET 0.3.1 for the learned potentials; phonopy 4.13.0 to test the phonons; and our own scripts for the force constants, the longest polar waves, Fröhlich's estimate and the expansion", "known_error": "In our tests on tetrahedral group IV, III–V and II–VI semiconductors, 12 slopes near 300 K were typically 12% off measurement, mostly too gentle, and 15 zero-point shifts 40% off (most against the values in Miglio et al., arXiv:2011.12765), mostly too large in size, but other crystals may err far more: in LiH the method missed nearly all of the gap's measured fall from 0 to 300 K."}, "notes": ["Each shift, and each change of the cell, is from the static crystal, whose atoms are at rest. A band edge's shift is positive upward in energy. The edges' wave vectors are the ground state's, and a real or warm crystal may order its valleys otherwise. Excitons, spin–orbit coupling and the phonons' anharmonicity are left out.", "The thermal expansion is by the quasi-harmonic approximation to first order, in the learned potential PET-OMAD, on a structure that the potential relaxed and DFT didn't. Its strains are put on the cell that is given, and DFT gives their effect on the gap.", "Such potentials' expansions are typically 10 to 20% off measurement, and sometimes far more.", "The phonons were calculated in one supercell, of 64 atoms and with one wave vector for its electrons, and interpolated to a mesh of 16×16×16, with a correction for longer polar waves.", "The vibrations are calculated without rVV10, in the cell that was relaxed with it.", "Fröhlich's binding, αħω, is what the field of the polar phonons alone would give a carrier at its band edge, and is only for comparison. Its mass is the square of the mean of √m over directions and over the edge's bands, a polar phonon's energy from the edge.", "The gap at 300 K is the ground state's gap plus the shift, so it has that gap's error."], "caution": "The crystal's structure or ground state is in some doubt; see the notes after the results.", "values": {"slope_at_300_K_meV_per_K": -0.31, "zero_point_shift_meV": -53, "shift_at_300_K_meV": -114, "change_from_0_to_300_K_meV": -61, "band_gap_at_300_K_in_r²SCAN+rVV10_eV": 0.51, "by_vibrations_at_a_fixed_lattice": {"slope_at_300_K_meV_per_K": -0.2, "zero_point_shift_meV": -29, "shift_at_300_K_meV": -73}, "by_thermal_expansion": {"slope_at_300_K_meV_per_K": -0.11, "zero_point_shift_meV": -25, "shift_at_300_K_meV": -41}, "valence_edge_at_a_fixed_lattice": {"at": "Γ", "slope_at_300_K_meV_per_K": 0.13, "zero_point_shift_meV": 19, "shift_at_300_K_meV": 47}, "conduction_edge_at_a_fixed_lattice": {"at": "Γ", "slope_at_300_K_meV_per_K": -0.07, "zero_point_shift_meV": -10, "shift_at_300_K_meV": -27}, "frohlich_coupling": {"hole": 0.17, "electron": 0.054}, "frohlich_binding_meV": {"hole": 6, "electron": 2}, "frohlich_mass_m_e": {"hole": 0.4, "electron": 0.042}, "mean_electronic_permittivity": 12.0, "mean_static_permittivity": 14.3, "mean_polar_phonon_meV": 33, "mean_phonon_meV": 21, "rms_displacement_along_one_axis_pm": {"Ga": {"0 K": 4.4, "300 K": 9.5}, "As": {"0 K": 4.1, "300 K": 8.8}, "In": {"0 K": 4.0, "300 K": 9.9}}, "volume_change_in_a_learned_potential_percent": {"0 K": 0.37, "300 K": 0.63}}, "measured": ["Measured on In0.25Ga0.75As (alloy, F-43m): band gap 1.18 eV (film, strained on GaAs, optical measurement)."], "structure": {"cell": {"a": 5.757}, "sites": [["In", "1a", 0, 0, 0], ["Ga", "3c", 0, 0.5, 0.5], ["As", "4e", 0.2596, 0.2596, 0.2596]], "relaxed_in": "r²SCAN+rVV10", "starting_structure": "an ordered model of a disordered alloy, made by putting other elements into a structure from the Materials Project or the Crystallography Open Database and relaxing it with the learned potential PET-OMat"}, "ground_state": {"method": "r²SCAN+rVV10", "program": "our DFT code", "energy_above_hull_meV_per_atom": 20, "band_gap_eV": 0.62, "magnetic_order": "none"}, "notes_on_the_results": {"notes": ["A second learned potential, PET-MAD, gives its own expansion, likewise of a structure that it relaxed, which moves the gap by −24 meV at 0 K and −48 meV at 300 K, with a slope of −0.130 meV/K.", "Halving that mesh moves the shifts at 0 and 300 K by 4 and 2 meV, and the slope by 0.01 meV/K.", "In VASP's runs for the vibrations, the gap between the wave vectors of the ground state's edges is 0.62 eV before any shift.", "The remaining notes are on the crystal's structure and ground state.", "At its size, the gap in r²SCAN+rVV10 is typically 20 to 40% too narrow, by our tests, and can be under half the real one."]}, "run_times": {"this_property": ["Our DFT code, r²SCAN single point (8 atoms, 256 k-points): 7 s on 4 vCPUs (AMD EPYC).", "Our DFT code, r²SCAN DFPT permittivity and Born charges with their ground state (8 atoms, 256 k-points, 256-point k-mesh for the density and further k-points of its own for the field's response): 20 s on 16 vCPUs (AMD EPYC).", "The learned potential PET-OMAD, relaxation, and quasi-harmonic phonons in supercells (8-atom unit cell): 44 s on 4 vCPUs (AMD EPYC).", "Our DFT code, r²SCAN+rVV10 single point, 7 runs (8 atoms, 256 k-points): 10 to 12 s each on 4 vCPUs (AMD EPYC), summing to 75 s.", "Our DFT code, r²SCAN+rVV10 single point with band energies, 7 runs (8 atoms, bands at 26 k-points): from 10 s (108 k-points) to 13 s (128 k-points) on 4 vCPUs (AMD EPYC), summing to 80 s.", "The learned potential PET-MAD, relaxation, and quasi-harmonic phonons in supercells (8-atom unit cell): 67 s on 4 vCPUs (Intel Xeon)."]}}